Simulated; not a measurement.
{"formula": "La5Co2Ga", "space_group": "I4/mcm", "property": "orbital make-up of the electronic states", "method": {"name": "r²SCAN, with Löwdin's projections of the states", "program": "our DFT code", "known_error": "In our tests on 61 crystals, our DFT code and VASP agreed within 0.05 eV on a centre and 1 point on a share nine times in ten, but another choice of orbitals often changes a share by 10 to 60% of itself, and typically moves a centre by 0.1 eV, or by 0.3 for an early metal's d and 0.7 for a metal's p."}, "notes": ["Our DFT code projects the states on free atoms' orbitals, made orthogonal by Löwdin's method, and our own script averages over energy, so counts and shares are approximate.", "A shell's centre is the mean energy of the middle 80% of its filled states, over all its element's atoms, and its marks are the means around their 10% and 90% points. Its count includes its share of the bonds, so a formally empty shell has one too.", "Energies are from the Fermi level, and states are counted down to −12 eV, or −17 for La 5d, Ga 4s and Ga 4p. A shell may have gaps between its marks, so its centre is a mean and needn't be a level. Weight in a distant band can pull a mark far out, and the centre too.", "Densities of states are of both spins, and are converged to about 5%, except beside narrow peaks and in dips. Those at the Fermi level are averaged over about 0.1 eV, so beside a steep edge they take in its tail.", "The rest of the states lies in shells that aren't named, such as most elements' outer s, or in no orbital, as between the atoms. Most metals' empty p shells aren't projected on, so their neighbours' counts and shares take in part of that weight.", "The d shell of La is wide enough to take in part of the neighbours' states, so its weight in the filled states and at the Fermi level can be too high.", "The f shell of La is empty in the free atom, so its count is mixed in from other states, and its weight in the filled states and at the Fermi level depends much on the projection.", "The remaining notes are on the crystal's structure and ground state.", "r²SCAN puts the magnetic metals Cr, Fe and Co too low in energy beside many of their compounds, so one that has been made can seem unstable, most of all where that element is among its competing phases.", "r²SCAN can give a metal moments that are too large, or that the real one lacks, and can choose the wrong order."], "values": {"filled_shells": {"La 5d": {"electrons_per_atom": 2.3, "centre_eV": -1.51, "lower_mark_eV": -3.7, "upper_mark_eV": -0.3}, "La 4f": {"electrons_per_atom": 0.2, "centre_eV": -1.0, "lower_mark_eV": -2.4, "upper_mark_eV": -0.2}, "Co 3d": {"electrons_per_atom": 7.9, "centre_eV": -1.67, "lower_mark_eV": -2.5, "upper_mark_eV": -0.7}, "Ga 4s": {"electrons_per_atom": 1.2, "centre_eV": -5.8, "lower_mark_eV": -6.1, "upper_mark_eV": -4.7}, "Ga 4p": {"electrons_per_atom": 2.2, "centre_eV": -1.14, "lower_mark_eV": -2.3, "upper_mark_eV": -0.3}}, "states_at_the_fermi_level_per_eV_per_atom": 0.73, "mean_states_per_eV_per_atom_in_ranges_from_the_fermi_level": {"−1.5 to 0 eV": 1.38, "−0.3 to 0 eV": 0.87, "0 to 0.3 eV": 0.78, "0 to 1.5 eV": 1.27}, "shares_at_the_fermi_level_percent": {"La 5d": 52, "Co 3d": 16, "Ga 4p": 11, "La 4f": 8, "the rest": 12}, "states_at_the_fermi_level_per_eV_per_atom_of_its_element": {"La 5d": 0.61, "La 4f": 0.088, "Co 3d": 0.48, "Ga 4s": 0.023, "Ga 4p": 0.64}}, "structure": {"cell": {"a": 8.005, "c": 13.36}, "sites": [["La", "4c", 0, 0, 0], ["La", "16l", 0.1604, 0.6604, 0.1389], ["Co", "8h", 0.3677, 0.8677, 0], ["Ga", "4a", 0, 0, 0.25]], "relaxed_in": "r²SCAN", "starting_structure": "a calculated one from the Alexandria database"}, "ground_state": {"method": "r²SCAN", "program": "our DFT code", "energy_above_hull_meV_per_atom": 75, "magnetic_order": "antiferromagnetic"}, "notes_on_the_results": {"notes": ["Within 1.5 eV of the Fermi level the density of states, per eV and atom and averaged over about 0.1 eV, is highest (1.91) at −0.95 eV. It stays above half of that from −2.58 to −0.23 eV, which reaches beyond those 1.5 eV. Within 1.5 eV of the Fermi level it is lowest (0.72) at +0.10 eV."]}, "run_times": {"this_property": ["Our DFT code, r²SCAN single point with density of states (32 atoms, 75 k-points, 320-point k-mesh for the density of states, spin-polarised): 4.2 min on 16 vCPUs (AMD EPYC)."]}}